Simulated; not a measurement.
{"formula": "KIO4", "space_group": "I4_1/a", "property": "point defect", "of": {"defect": "N on O's site"}, "method": {"name": "r²SCAN supercell at one k-point, searched from several starting structures in PBEsol, corrected for its size, and set against HSE06's band edges", "program": "VASP 6.6.1, with our DFT code for the band edges and the permittivity, and pydefect 0.10.1 for the correction", "known_error": "Twenty-four acceptors' levels were 0.26 eV from measured ones on average, and mostly too deep; formation energies were 0.5 eV off for Schottky and Frenkel pairs, nearly all in halides, and a like calculation of neutral oxygen vacancies was 0.8 eV off."}, "notes": ["Charges from +3 to −1 were calculated, in a supercell of 60 atoms whose images lie 11.0 Å apart. There, at one mean-value k-point, away from Γ, VASP relaxed 15 defect structures with PBEsol, and then, with r²SCAN, the best at each charge that the defect held. A relaxation stops, often at its first step in the second functional, once it is predicted to gain under 4 meV more in the first or 8 meV in the second, and that gain is counted. One that runs out of steps may have up to 50 meV left. The size correction (after Kumagai and Oba) uses a static permittivity of 5.4 to 5.9 by axis.", "The remaining notes are on the crystal's structure and ground state.", "The gap in r²SCAN is typically 20 to 30% too narrow, by our tests."], "caution": "Some of these results are doubtful; see the notes after them.", "structure": {"origin_choice": 2, "cell": {"a": 5.746, "c": 12.481}, "sites": [["K", "4a", 0, 0.25, 0.125], ["I", "4b", 0, 0.25, 0.625], ["O", "16f", 0.1334, 0.0314, 0.7046]], "relaxed_in": "r²SCAN", "starting_structure": "a calculated one from the Materials Project"}, "values": {"stable_charges": null, "transition_levels": null, "formation_energy_with_fermi_level_at_valence_band_top_eV": null, "formation_energy_with_fermi_level_in_mid_gap_eV": null}, "ground_state": {"method": "r²SCAN", "program": "our DFT code", "energy_above_hull_meV_per_atom": 78, "magnetic_order": "none"}, "notes_on_the_results": {"notes": ["The band edges are HSE06's, by our DFT code, 4.4 eV apart. Aligned by the mean electrostatic potential, HSE06's valence-band top lies 0.85 eV below r²SCAN's, and its conduction-band bottom 0.45 eV above r²SCAN's, whose gap is 3.14 eV with the supercell's settings. These values leave out spin–orbit coupling, which hardly changes the ground state's gap. Unless it is said below, a deep level stays put while those edges move, so its depth changes by that edge's shift.", "The defect's levels aren't settled, since at a charge of +3 and −1 the whole cell rearranged. Started from the same rearrangement, the perfect supercell gains nothing that matters in PBEsol, so the rearrangement is the defect's own, and reaches too far for this cell.", "The study goes on without counting those runs of the defect, so none of the numbers below is settled. That leaves no calculated state at a charge of +3, though one there may be stable. It may lie far lower, so any formation energy below may be far too high, and any charge beyond those that were calculated is a guess. As the Fermi level rises through the gap, the defect's charge goes from +2 to +1, then 0. (+2/+1) lies 0.89 eV above the valence-band top and 3.55 eV below the conduction-band bottom. (+1/0) lies 2.92 eV above the valence-band top and 1.52 eV below the conduction-band bottom.", "At a charge of 0, with one unpaired electron and 75% of the atoms' spin on two O, it has 2 O at 1.24 to 1.29 Å, where O had 1 I at 1.78 Å (of which 1 I is now 3.80 Å away), and lies 2.3 Å off the site, and one O atom has moved 2.2 Å towards the defect's site. At a charge of +1, it has 2 O at 1.23 to 1.30 Å, where O had 1 I at 1.78 Å (of which 1 I is now 3.87 Å away), and lies 2.4 Å off the site, and one O atom has moved 2.2 Å towards the defect's site. At a charge of +2, with one unpaired electron and 57% of the atoms' spin on three O, it has 2 O at 1.23 to 1.28 Å, where O had 1 I at 1.78 Å (of which 1 I is now 3.83 Å away), and lies 2.4 Å off the site, and one O atom has moved 2.3 Å towards the defect's site.", "Formation energy, not settled: 2.06 eV with the Fermi level in mid-gap (−1.05 eV at the valence-band top and 2.76 eV at the conduction-band bottom), with chemical potentials, counted from the elements at 0 K, of −1.38 eV for N and 0.00 eV for O, in equilibrium with I₂ gas at 1000 K and 1 bar, solid KIO₃ from the Materials Project and solid KNO₃ from the Materials Project. By these energies the crystal can't form from I₂ and O₂ at 1000 K and 1 bar (−1.06 eV for I and −1.10 eV for O), so, of the growths that its competing phases allow, the one that needs the least of those gases is taken, whether or not it is the best. Where the energy is below zero, the defect would form until it had moved the Fermi level. These energies put the crystal 73 meV per atom above its competing phases of other formulas, so it is taken as level with them, which narrows the chemical potentials' range or fixes them.", "At a charge of +3, +2, +1 and −1 at least one starting structure didn't settle, or rearranged the whole cell, and is left out.", "These further numbers aren't settled. States at a charge of +3 and −1 aren't counted, since the whole cell rearranged. If they are counted, then by r²SCAN's own states, at +3, +2, +1, 0 and −1, (+3/+1) lies 1.07 eV above the valence-band top, and (+1/−1) lies 1.89 eV below the conduction-band bottom.", "At a charge of 0, +1 and +2 it has moved so far that it is really an interstitial beside a vacancy. Only the nearest neighbours are listed, so longer bonds may be left out."]}, "run_times": {"this_property": ["Our DFT code, r²SCAN single point (12 atoms, 4×4×4 k-mesh): 11 s on 4 vCPUs (Intel Xeon).", "Our DFT code, HSE06 single point with band energies (12 atoms, 32 k-points, bands at 1 k-point): 17 s on 16 vCPUs (AMD EPYC).", "Our DFT code, r²SCAN single point with band energies (12 atoms, 5×5×5 k-mesh, bands at 4 k-points): 13 s on 4 vCPUs (Intel Xeon).", "Our DFT code, r²SCAN DFPT Γ-point phonons, permittivity and Born charges with their ground state (12 atoms, 4×4×4 k-mesh, further k-points of its own for the field's response): 17 s on 16 vCPUs (AMD EPYC).", "pydefect, finite-size charge corrections, 20 runs: 2 to 3 s each on 4 vCPUs, summing to 45 s.", "Its runs, timed or not, include those on the perfect crystal, and any on an element, but not those behind its hull of competing phases."]}}